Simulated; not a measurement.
{"formula": "LaAg3Au", "space_group": "P2_1/m", "property": "orbital make-up of the electronic states", "method": {"name": "r²SCAN, with Löwdin's projections of the states", "program": "our DFT code", "known_error": "In our tests on 61 crystals, our DFT code and VASP agreed within 0.05 eV on a centre and 1 point on a share nine times in ten, but another choice of orbitals often changes a share by 10 to 60% of itself, and typically moves a centre by 0.1 eV, or by 0.3 for an early metal's d and 0.7 for a metal's p."}, "notes": ["Our DFT code projects the states on free atoms' orbitals, made orthogonal by Löwdin's method, and our own script averages over energy, so counts and shares are approximate.", "A shell's centre is the mean energy of the middle 80% of its filled states, over all its element's atoms, and its marks are the means around their 10% and 90% points. Its count includes its share of the bonds, so a formally empty shell has one too.", "Energies are from the Fermi level, and states are counted down to −12 eV, or −17 for La 5d. A shell may have gaps between its marks, so its centre is a mean and needn't be a level. Weight in a distant band can pull a mark far out, and the centre too.", "Densities of states are of both spins, and are converged to about 5%, except beside narrow peaks and in dips. Those at the Fermi level are averaged over about 0.1 eV, so beside a steep edge they take in its tail.", "The d shell of La is wide enough to take in part of the neighbours' states, so its weight in the filled states and at the Fermi level can be too high.", "The f shell of La is empty in the free atom, so its count is mixed in from other states, and its weight in the filled states and at the Fermi level depends much on the projection.", "These states are calculated without spin–orbit coupling, which would split Au 5d."], "caution": "Some of these results are doubtful; see the notes after them.", "values": {"filled_shells": {"La 5d": {"electrons_per_atom": 2.3, "centre_eV": -2.52, "lower_mark_eV": -5.9, "upper_mark_eV": -0.2}, "La 4f": {"electrons_per_atom": 0.2, "centre_eV": -2.45, "lower_mark_eV": -5.6, "upper_mark_eV": -0.1}, "Ag 4d": {"electrons_per_atom": 9.8, "centre_eV": -4.82, "lower_mark_eV": -6.0, "upper_mark_eV": -3.6}, "Au 5d": {"electrons_per_atom": 9.6, "centre_eV": -4.81, "lower_mark_eV": -6.0, "upper_mark_eV": -3.5}}, "states_at_the_fermi_level_per_eV_per_atom": 0.55, "mean_states_per_eV_per_atom_in_ranges_from_the_fermi_level": {"−1.5 to 0 eV": 0.35, "−0.3 to 0 eV": 0.51, "0 to 0.3 eV": 0.53, "0 to 1.5 eV": 0.51}, "shares_at_the_fermi_level_percent": {"La 5d": 45, "Ag 4d": 5, "La 4f": 5, "Au 5d": 2, "the rest": 43}, "states_at_the_fermi_level_per_eV_per_atom_of_its_element": {"La 5d": 1.24, "La 4f": 0.13, "Ag 4d": 0.046, "Au 5d": 0.061}}, "structure": {"cell": {"a": 5.74, "b": 5.743, "c": 6.535, "beta": 91.69}, "sites": [["La", "2e", 0.1638, 0.25, 0.1676], ["Ag", "2e", 0.9225, 0.25, 0.6094], ["Ag", "4f", 0.348, 0.0083, 0.6701], ["Au", "2e", 0.6583, 0.25, 0.9575]], "relaxed_in": "r²SCAN", "starting_structure": "a calculated one from the Alexandria database"}, "ground_state": {"method": "r²SCAN", "program": "our DFT code", "energy_above_hull_meV_per_atom": 16, "magnetic_order": "none"}, "notes_on_the_results": {"notes": ["Within 1.5 eV of the Fermi level the density of states, per eV and atom and averaged over about 0.1 eV, is highest (0.97) at the upper end of that range. Within 1.5 eV of the Fermi level it is lowest (0.24) at the lower end of that range.", "The rest of the states lies in shells that aren't named, such as most elements' outer s, or in no orbital, as between the atoms. At the Fermi level it is so large that the named shells are a poor description. Most metals' empty p shells aren't projected on, so their neighbours' counts and shares take in part of that weight."]}, "run_times": {"this_property": ["Our DFT code, r²SCAN single point with density of states (10 atoms, 6×6×6 k-mesh, 1,440-point k-mesh for the density of states): 64 s on 16 vCPUs (AMD EPYC)."]}}